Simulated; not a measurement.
{"formula": "CrRh3", "space_group": "Pm-3m", "property": "electric field gradients and quadrupole couplings", "method": {"name": "r²SCAN", "program": "dft", "known_error": "In our tests on 74 crystals, none a known magnet or with a U, 83 quadrupole couplings lay typically 10% from the measured ones, but small ones can be far off, and in four salts with nearly degenerate d orbitals Fe's Mössbauer splittings were mostly 1.6 to 3 times too large."}, "notes": ["The gradients are for atoms at rest. Vzz is the tensor's principal value of largest size.", "The gradients are those of the magnetic state, whose order, uneven filling of the orbitals or slight distortion can give a site a gradient or an asymmetry that the structure's symmetry forbids. Where it makes a site's atoms differ, the largest is given.", "The remaining notes are on the crystal's structure and ground state.", "r²SCAN can give a metal moments that are too large, or that the real one lacks, and can choose the wrong order."], "values": {"sites": {"Cr": {"Vzz_1e21_V_per_m2": 0.0}, "Rh": {"Vzz_1e21_V_per_m2": -1.77, "asymmetry": 0.0, "Vzz_axis": "along ⟨100⟩"}}}, "structure": {"cell": {"a": 3.784}, "sites": [["Cr", "1a", 0, 0, 0], ["Rh", "3c", 0, 0.5, 0.5]], "relaxed_in": "r²SCAN", "starting_structure": "a calculated one from the Materials Project"}, "ground_state": {"method": "r²SCAN", "program": "dft", "energy_above_hull_meV_per_atom": 0, "magnetic_order": "antiferromagnetic"}, "notes_on_the_results": {"notes": ["By Löwdin's projections, Rh's d orbitals hold 8.24 electrons, and dxy + dx²−y² − (dxz + dyz)/2 − dz² is +0.08, with z along the axis of Vzz. These counts move charge from anions to cations, so they compare only between sites with like neighbours, and to about 0.03 electron. A positive imbalance makes Vzz more positive, but uneven p orbitals, which aren't counted, often outweigh it.", "The remaining notes are on the crystal's structure and ground state.", "An estimate puts this formula's other structure higher. It rests on a stored DFT result in the DFT code's r²SCAN."]}, "run_times": {"this_property": ["r²SCAN single point with electric field gradients (8 atoms, 15×15×15 k-mesh, spin-polarised): 10 s on 16 vCPUs (AMD EPYC).", "r²SCAN single point with electric field gradients (8 atoms, 12×12×12 k-mesh, spin-polarised): 10 s on 4 vCPUs (AMD EPYC).", "r²SCAN single point (8 atoms, 9×9×9 k-mesh, spin-polarised): 8 s on 4 vCPUs (AMD EPYC).", "Together these used 3.9 vCPU-minutes."]}}